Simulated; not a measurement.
{"formula": "Ba3WO6", "space_group": "C2/m", "property": "point defect", "of": {"defect": "Ba vacancy", "site_is_one_of": [["Ba", "2a", 0, 0, 0], ["Ba", "4i", 0.2435, 0, 0.7283]]}, "method": {"name": "r²SCAN supercell at one k-point, searched from several starting structures in PBEsol, corrected for its size, and set against HSE06's band edges", "program": "VASP 6.6.1, with our DFT code for the band edges and the permittivity, and pydefect 0.10.1 for the correction"}, "notes": ["Charges from +2 to −2 were calculated, in a supercell of 60 atoms whose images lie 10.5 Å apart. There, at one mean-value k-point, away from Γ, VASP relaxed 13 defect structures with PBEsol, and then, with r²SCAN, the best at each charge that the defect held. A relaxation stops, often at its first step in the second functional, once it is predicted to gain under 4 meV more in the first or 8 meV in the second, and that gain is counted. One that runs out of steps may have up to 50 meV left. The size correction (after Kumagai and Oba) uses a static permittivity of 18 to 38 by axis.", "The band edges are HSE06's, by our DFT code, 4.0 eV apart. Aligned by the mean electrostatic potential, HSE06's valence-band top lies 0.71 eV below r²SCAN's, and its conduction-band bottom 0.36 eV above r²SCAN's, whose gap is 2.95 eV with the supercell's settings. These values leave out spin–orbit coupling, which narrows the ground state's gap by 0.02 eV. Unless it is said below, a deep level stays put while those edges move, so its depth changes by that edge's shift.", "The remaining notes are on the crystal's structure and ground state.", "In a wide-gap oxide of Ti, V, Nb, Ta, Mo or W, the gap in r²SCAN is typically 0 to 15% below the measured edge of absorption, by our tests."], "caution": "Some of these results are doubtful; see the notes after them.", "values": {"stable_charges": null, "transition_levels": null, "formation_energy_with_fermi_level_at_valence_band_top_eV": null, "formation_energy_with_fermi_level_in_mid_gap_eV": null}, "structure": {"cell": {"a": 10.536, "b": 6.11, "c": 6.317, "beta": 123.55}, "sites": [["Ba", "2a", 0, 0, 0], ["Ba", "4i", 0.2435, 0, 0.7283], ["W", "2d", 0, 0.5, 0.5], ["O", "4i", 0.2951, 0, 0.1988], ["O", "8j", 0.0583, 0.2774, 0.3519]], "relaxed_in": "r²SCAN", "starting_structure": "a calculated one from the Alexandria database"}, "ground_state": {"method": "r²SCAN", "program": "our DFT code", "energy_above_hull_meV_per_atom": 30, "magnetic_order": "none"}, "notes_on_the_results": {"notes": ["The defect's levels aren't settled, since at a charge of +2 and 0 the whole cell rearranged. Started from the same rearrangement, the perfect supercell falls by 0.40 eV in PBEsol, so at the search's rough settings the crystal itself isn't stable.", "The study goes on without counting those runs of the defect, so none of the numbers below is settled. That leaves no calculated state at a charge of +2, though one there may be stable. It may lie far lower, so any formation energy below may be far too high, and any charge beyond those that were calculated is a guess. As the Fermi level rises through the gap, the defect's charge goes from 0 to −1, then −2. (0/−1) isn't settled: at a charge of 0, a state that holds its hole may be missing. (−1/−2) isn't settled: at a charge of −1, not every starting structure settled in the search for a distortion that traps its hole. It isn't known whether the defect can turn positive.", "At a charge of −2, its 6 nearest O (at first 2.58 to 2.63 Å away) move about 0.05 Å outwards.", "Formation energy, not settled: 0.60 eV with the Fermi level in mid-gap (4.45 eV or less at the valence-band top and −3.42 eV at the conduction-band bottom), under the conditions of growth that favour the defect most, with a chemical potential, counted from the element at 0 K, of −4.42 eV for Ba, in equilibrium with O₂ gas at 1000 K and 1 bar and solid BaO from the Materials Project. Under the conditions that favour it least, it costs 3.09 eV more. Where the energy is below zero, the defect would form until it had moved the Fermi level. These energies put the crystal 3 meV per atom above its competing phases of other formulas, which is within the functional's error, so it is taken as level with them, which narrows the chemical potentials' range or fixes them.", "At a charge of +2 and 0 at least one starting structure didn't settle, or rearranged the whole cell, and is left out. It didn't settle on every site, so a lower one may have been missed. At a charge of 0 or above, the vacancy's holes can bond the anions around it in many ways. So further starting structures brought those anions together, or moved one towards the empty site. The most promising new structures, if any, were also relaxed in r²SCAN, and count where it finds them clearly lower. A still lower one isn't ruled out.", "These further numbers aren't settled. States at a charge of +2 and 0 aren't counted, since the whole cell rearranged. If they are counted, then by r²SCAN's own states, at +2, 0, −1 and −2, (−1/−2) lies 0.01 eV inside the valence band, (+2/0) lies 1.21 eV above the valence-band top, (0/−2) lies 1.80 eV above the valence-band top and the metastable (0/−1) lies 0.41 eV below the conduction-band bottom. A carrier in a wide orbital is counted from its band edge there, and moves with it from r²SCAN to HSE06. The energy of so spread a hole depends on the cell. At its one k-point, the perfect crystal's highest filled level lies 0.19 eV below the valence-band top. A rearranged cell's energy may include the 0.40 eV that the perfect supercell gains too.", "The remaining notes are on the crystal's structure and ground state.", "The crystal lies 30 meV per atom above another structure of this formula, one built by analogy with a form of Sr₃WO₆, in space group P1."], "on_the_method": {"known_error": "This sort of defect wasn't checked systematically, but donors' levels deeper than 0.1 eV were 0.4 eV from measured ones on average, and anion vacancies' 0.6 eV; formation energies were 0.5 eV off for Schottky and Frenkel pairs, nearly all in halides, and a like calculation of neutral oxygen vacancies was 0.8 eV off."}}, "run_times": {"this_property": ["Our DFT code, r²SCAN single point (10 atoms, 48 k-points): 6 s on 4 vCPUs (AMD EPYC).", "Our DFT code, HSE06 single point with band energies (10 atoms, 3×3×3 k-mesh, bands at 5 k-points): 37 s on 16 vCPUs (AMD EPYC).", "Our DFT code, r²SCAN single point with band energies (10 atoms, 5×5×5 k-mesh, bands at 4 k-points): 9 s on 4 vCPUs (AMD EPYC).", "Our DFT code, r²SCAN DFPT Γ-point phonons, permittivity and Born charges with their ground state (10 atoms, 48 k-points, further k-points of its own for the field's response): 24 s on 16 vCPUs (AMD EPYC).", "pydefect, finite-size charge corrections, 12 runs: 2 to 4 s each on 4 vCPUs, summing to 30 s.", "Its runs, timed or not, include those on the perfect crystal, and any on an element, but not those behind its hull of competing phases."]}}